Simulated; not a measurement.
{"formula": "La4AgSnO", "space_group": "Cmcm", "property": "Bader charges", "method": {"name": "r²SCAN, with Bader's analysis of the density", "program": "our DFT code", "known_error": "In our tests on over 100 crystals, our DFT code's and VASP's mean charges of an element differed by 0.01 e in the median, and by about 0.3 e at most, in perchlorates, where our DFT code's match a calculation with all the electrons."}, "notes": ["Sites are numbered by element in the order of the structure's list, and are given only where an element's atoms differ by 0.05 e or more.", "A Bader charge is not an oxidation state: in a salt it's usually smaller, and in an alloy it also counts how the atoms share the space.", "Our own script averages the atoms' charges, and gives any maximum of the density on a bond between two like atoms of a non-metal or metalloid to those atoms.", "Electrons between the atoms, as in an electride, count as an atom's unless the density has a maximum there.", "The values leave out spin–orbit coupling."], "values": {"mean_charges_e": {"La": 1.33, "Ag": -1.85, "Sn": -2.01, "O": -1.45}, "charges_of_unlike_sites_e": {"La1": 1.27, "La2": 1.41, "La3": 1.31}, "mean_basin_volumes_Å3": {"La": 26.1, "Ag": 39.1, "Sn": 45.7, "O": 13.7}}, "structure": {"cell": {"a": 6.939, "b": 16.809, "c": 6.961}, "sites": [["La", "4c", 0, 0.059, 0.25], ["La", "4c", 0, 0.4207, 0.25], ["La", "8d", 0.25, 0.25, 0], ["Ag", "4c", 0, 0.8795, 0.25], ["Sn", "4c", 0, 0.6115, 0.25], ["O", "4c", 0, 0.2612, 0.25]], "relaxed_in": "r²SCAN", "starting_structure": "a calculated one from the Alexandria database"}, "ground_state": {"method": "r²SCAN", "program": "our DFT code", "energy_above_hull_meV_per_atom": 63, "magnetic_order": "none"}, "run_times": {"this_property": ["Our DFT code, r²SCAN single point with Bader charges (14 atoms, 200 k-points): 12 s on 16 vCPUs (AMD EPYC)."]}}